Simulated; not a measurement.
{"formula": "BaZn2As2", "space_group": "Pnma", "property": "electric field gradients and quadrupole couplings", "method": {"name": "r²SCAN", "program": "dft", "known_error": "In our tests on 74 crystals, 83 quadrupole couplings of various elements lay typically 10% from the measured ones, and within 25% four times in five, though small ones can be far off."}, "notes": ["The gradients are for atoms at rest. Vzz is the tensor's principal value of largest size. A coupling is the size of eQVzz/h, for the isotope's tabulated quadrupole moment Q (Stone, IAEA, INDC(NDS)-0833, 2021). A site's number counts its element's sites in the structure's order."], "caution": "Some of these results are doubtful; see the notes after them.", "structure": {"cell": {"a": 10.032, "b": 4.246, "c": 10.874}, "sites": [["Ba", "4c", 0.247, 0.25, 0.3262], ["Zn", "4c", 0.048, 0.25, 0.6172], ["Zn", "4c", 0.099, 0.25, 0.0505], ["As", "4c", 0.3504, 0.25, 0.0399], ["As", "4c", 0.4788, 0.25, 0.6595]], "relaxed_in": "r²SCAN", "starting_structure": "a measured one from the Crystallography Open Database"}, "values": {"sites": {"Ba": {"Vzz_1e21_V_per_m2": -4.59, "asymmetry": 0.52, "isotope": "137Ba", "quadrupole_coupling_size_MHz": 26.2, "highest_NQR_line_MHz": 13.7}, "Zn1": {"Vzz_1e21_V_per_m2": 2.77, "asymmetry": 0.81, "isotope": "67Zn", "quadrupole_coupling_size_MHz": 8.17, "highest_NQR_line_MHz": 2.23}, "Zn2": {"Vzz_1e21_V_per_m2": -1.04, "asymmetry": 0.64, "isotope": "67Zn", "quadrupole_coupling_size_MHz": 3.06, "highest_NQR_line_MHz": 0.86}, "As1": {"Vzz_1e21_V_per_m2": 5.17, "asymmetry": 0.9, "Vzz_axis": "along a (towards a neighbouring Zn)", "isotope": "75As", "quadrupole_coupling_size_MHz": 38.9, "highest_NQR_line_MHz": 21.9}, "As2": {"Vzz_1e21_V_per_m2": -7.84, "asymmetry": 0.68, "Vzz_axis": "at 79° to its shortest bond (to Zn)", "isotope": "75As", "quadrupole_coupling_size_MHz": 59.0, "highest_NQR_line_MHz": 31.7}}}, "ground_state": {"method": "r²SCAN", "program": "dft", "energy_above_hull_meV_per_atom": 0, "magnetic_order": "none"}, "notes_on_the_results": {"notes": ["By Löwdin's projections, As1's p orbital along the axis of Vzz holds 1.46 electrons, and the two across it 1.47 each on average; As2's p orbital along the axis of Vzz holds 1.50 electrons, and the two across it 1.46 each on average. These counts move charge from anions to cations, so they compare only between sites with like neighbours, and to about 0.03 electron. In our tests an imbalance of under 0.2 electron followed the gradient poorly.", "Where the asymmetry is near 1, Vzz's sign and axis say little.", "The remaining notes are on the crystal's structure and ground state.", "Learned potentials relaxed some other structures of this formula and put them higher, and DFT didn't calculate them, so one may still be lower.", "At its size, the gap in r²SCAN is typically 20 to 40% too narrow, by our tests, and can be under half the real one."]}, "run_times": {"this_property": ["r²SCAN single point with electric field gradients (20 atoms, 84 k-points): 31 s on 4 vCPUs (AMD EPYC).", "r²SCAN single point (20 atoms, 84 k-points): 40 s on 4 vCPUs (AMD EPYC).", "Together these used 4.7 vCPU-minutes."]}}